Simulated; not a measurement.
{"material": "amorphous Hf₀.₇Ti₀.₃O₂ on GaN", "family": "amorphous insulators on GaN and silicon carbide", "design": {"channel": "GaN", "host": "Hf", "guest": "Ti", "share": 0.3, "nitrogen": 0}, "what": "one periodic stack of amorphous Hf₀.₇Ti₀.₃O₂ and GaN(0001), with two interfaces", "formula": "Ga120Hf25Ti11H18N120O81", "method": "Quenched from the melt with the learned potential PET-MAD, and partly relaxed in r²SCAN with the channel's inner planes held. The barriers use this stack's line-up, HSE06 edges for the channel, and dielectric-dependent PBE0 edges for the vibrating glass. The channel is two mirrored halves, whose backs are capped with hydrogen and face each other across a gap.", "check_against_measurements": {"summary": "Barriers for holes were compared with 18 photoemission values from three groups, mostly of simple oxides on GaN. A change of insulator within one group's values was 0.63 eV off, against 1.03 eV for predicting no change, but among the metal oxides alone it was hardly better than predicting no change. Barriers for electrons failed the same check (1.6 eV off, no better than no change), and oxynitrides, the interface's own dipole and the other properties are unchecked.", "properties": {"barrier for holes": {"bar": "missed, with an error in a change of 0.63 eV, where 0.5 was allowed and predicting no change gives 1.03", "least_change_taken_as_resolved": "0.65 eV"}}, "failed": {"barrier for electrons": "an error in a change of 1.63 eV, against a bar of 0.50 and 1.60 for predicting no change"}}, "known_limit": "Against 12 measured cases on GaN and SiC, ten of this method's conduction edges were within about 0.8 eV, as often high as low. MgO's was about 3 eV too low, and that of an oxide of Al and Ti 1.5 eV too high. So a change in the barrier for electrons between insulators was no better than predicting none.", "caveats": ["By our own rule, a cell is partly crystallised if its cations' strongest Bragg peak is over half a perfect crystal's. Glassy ones have 0.15 to 0.4 of it, and some lie between.", "The hybrid's gaps of these glasses can miss those of real films by about 2 eV either way. Silica's is 9.9 eV against a measured 8.9 (Afanas'ev and Stesmans, 2000), and MgO's barriers on GaN are 2.3 eV for holes and 0.1 for electrons, against a measured 1.2 and 2.8 (Supardan and colleagues, 2019)."], "against_photoemission": "This very pair wasn't compared. In the check's HfO₂ on GaN, the barrier for holes is 0.31 eV above the median of 2 series of measurements (whose values span 1.3 eV). This design may miss by another amount.", "quench_ps": 13.8, "partly_crystallised": false, "strongest_bragg_peak_of_the_cations": 0.24, "barriers_ev": {"electrons": 1.171, "holes": 0.966}, "r2scan_gap_at_one_k_point_ev": 2.417, "largest_force_left_ev_angstrom": 0.114, "structure_from_learned_potential": {"lattice_angstrom": [[9.567, 5.524, 0.0], [-9.567, 5.524, 0.0], [0.0, 0.0, 45.737]], "sites_fractional": [["Ga", 0.9942, 0.5, 0.6125], ["Ga", 0.1576, 0.8275, 0.611], ["Ga", 0.9974, 0.0031, 0.6148], ["Ga", 0.1637, 0.3302, 0.6156], ["Ga", 0.3247, 0.659, 0.6136], ["Ga", 0.3267, 0.1622, 0.6143], ["Ga", 0.4925, 0.4955, 0.6126], ["Ga", 0.6621, 0.8313, 0.6118], ["Ga", 0.4934, 0.9966, 0.6115], ["Ga", 0.6585, 0.3313, 0.6138], ["Ga", 0.8244, 0.6614, 0.6124], ["Ga", 0.8292, 0.1656, 0.6115], ["N", 0.1608, 0.6634, 0.5985], ["N", 0.3264, 0.9942, 0.5988], ["N", 0.1627, 0.164, 0.5996], ["N", 0.3268, 0.4947, 0.5991], ["N", 0.4928, 0.8282, 0.5996], ["N", 0.4926, 0.3272, 0.5992], ["N", 0.6609, 0.6646, 0.5989], ["N", 0.83, 0.9993, 0.5989], ["N", 0.6603, 0.165, 0.5992], ["N", 0.8256, 0.4969, 0.5987], ["N", 0.9918, 0.8321, 0.5999], ["N", 0.9974, 0.3334, 0.6], ["Ga", 0.1663, 0.6661, 0.5562], ["Ga", 0.3326, 0.9999, 0.5564], ["Ga", 0.1664, 0.1666, 0.5572], ["Ga", 0.3321, 0.4987, 0.5569], ["Ga", 0.4987, 0.8322, 0.5566], ["Ga", 0.499, 0.3321, 0.5568], ["Ga", 0.6659, 0.6661, 0.5564], ["Ga", 0.8337, 0.0, 0.5565], ["Ga", 0.666, 0.167, 0.5565], ["Ga", 0.8323, 0.4995, 0.5564], ["Ga", 0.9986, 0.8338, 0.5568], ["Ga", 0.0009, 0.3338, 0.557], ["N", 0.0, 0.5, 0.5427], ["N", 0.1667, 0.8333, 0.5427], ["N", 0.0, 0.0, 0.5427], ["N", 0.1667, 0.3333, 0.5427], ["N", 0.3333, 0.6667, 0.5427], ["N", 0.3333, 0.1667, 0.5427], ["N", 0.5, 0.5, 0.5427], ["N", 0.6667, 0.8333, 0.5427], ["N", 0.5, 0.0, 0.5427], ["N", 0.6667, 0.3333, 0.5427], ["N", 0.8333, 0.6667, 0.5427], ["N", 0.8333, 0.1667, 0.5427], ["Ga", 0.0, 0.5, 0.4999], ["Ga", 0.1667, 0.8333, 0.4999], ["Ga", 0.0, 0.0, 0.4999], ["Ga", 0.1667, 0.3333, 0.4999], ["Ga", 0.3333, 0.6667, 0.4999], ["Ga", 0.3333, 0.1667, 0.4999], ["Ga", 0.5, 0.5, 0.4999], ["Ga", 0.6667, 0.8333, 0.4999], ["Ga", 0.5, 0.0, 0.4999], ["Ga", 0.6667, 0.3333, 0.4999], ["Ga", 0.8333, 0.6667, 0.4999], ["Ga", 0.8333, 0.1667, 0.4999], ["N", 0.1667, 0.6667, 0.4859], ["N", 0.3333, 1.0, 0.4859], ["N", 0.1667, 0.1667, 0.4859], ["N", 0.3333, 0.5, 0.4859], ["N", 0.5, 0.8333, 0.4859], ["N", 0.5, 0.3333, 0.4859], ["N", 0.6667, 0.6667, 0.4859], ["N", 0.8333, 1.0, 0.4859], ["N", 0.6667, 0.1667, 0.4859], ["N", 0.8333, 0.5, 0.4859], ["N", 0.0, 0.8333, 0.4859], ["N", 1.0, 0.3333, 0.4859], ["Ga", 0.1667, 0.6667, 0.4431], ["Ga", 0.3333, 1.0, 0.4431], ["Ga", 0.1667, 0.1667, 0.4431], ["Ga", 0.3333, 0.5, 0.4431], ["Ga", 0.5, 0.8333, 0.4431], ["Ga", 0.5, 0.3333, 0.4431], ["Ga", 0.6667, 0.6667, 0.4431], ["Ga", 0.8333, 1.0, 0.4431], ["Ga", 0.6667, 0.1667, 0.4431], ["Ga", 0.8333, 0.5, 0.4431], ["Ga", 0.0, 0.8333, 0.4431], ["Ga", 1.0, 0.3333, 0.4431], ["N", 0.0, 0.5, 0.4291], ["N", 0.1667, 0.8333, 0.4291], ["N", 0.0, 0.0, 0.4291], ["N", 0.1667, 0.3333, 0.4291], ["N", 0.3333, 0.6667, 0.4291], ["N", 0.3333, 0.1667, 0.4291], ["N", 0.5, 0.5, 0.4291], ["N", 0.6667, 0.8333, 0.4291], ["N", 0.5, 0.0, 0.4291], ["N", 0.6667, 0.3333, 0.4291], ["N", 0.8333, 0.6667, 0.4291], ["N", 0.8333, 0.1667, 0.4291], ["Ga", 0.0, 0.5, 0.3863], ["Ga", 0.1667, 0.8333, 0.3863], ["Ga", 0.0, 0.0, 0.3863], ["Ga", 0.1667, 0.3333, 0.3863], ["Ga", 0.3333, 0.6667, 0.3863], ["Ga", 0.3333, 0.1667, 0.3863], ["Ga", 0.5, 0.5, 0.3863], ["Ga", 0.6667, 0.8333, 0.3863], ["Ga", 0.5, 0.0, 0.3863], ["Ga", 0.6667, 0.3333, 0.3863], ["Ga", 0.8333, 0.6667, 0.3863], ["Ga", 0.8333, 0.1667, 0.3863], ["N", 0.1667, 0.6667, 0.3723], ["N", 0.3333, 1.0, 0.3723], ["N", 0.1667, 0.1667, 0.3723], ["N", 0.3333, 0.5, 0.3723], ["N", 0.5, 0.8333, 0.3723], ["N", 0.5, 0.3333, 0.3723], ["N", 0.6667, 0.6667, 0.3723], ["N", 0.8333, 1.0, 0.3723], ["N", 0.6667, 0.1667, 0.3723], ["N", 0.8333, 0.5, 0.3723], ["N", 0.0, 0.8333, 0.3723], ["N", 1.0, 0.3333, 0.3723], ["H", 0.3333, 1.0, 0.35], ["H", 0.1667, 0.1667, 0.35], ["H", 0.3333, 0.5, 0.35], ["H", 0.5, 0.8333, 0.35], ["H", 0.6667, 0.6667, 0.35], ["H", 0.6667, 0.1667, 0.35], ["H", 0.8333, 0.5, 0.35], ["H", 0.0, 0.8333, 0.35], ["H", 1.0, 0.3333, 0.35], ["Ga", 0.0019, 0.495, 0.0013], ["Ga", 0.1618, 0.8285, 0.9972], ["Ga", 0.9987, 0.998, 0.0002], ["Ga", 0.1641, 0.3298, 0.9997], ["Ga", 0.3329, 0.6639, 0.0071], ["Ga", 0.3322, 0.164, 0.9996], ["Ga", 0.5037, 0.4978, 0.9997], ["Ga", 0.6683, 0.8282, 0.0005], ["Ga", 0.4998, 0.9995, 0.9997], ["Ga", 0.668, 0.3328, 1.0], ["Ga", 0.8331, 0.6653, 0.0017], ["Ga", 0.8341, 0.1697, 0.001], ["N", 0.1671, 0.6659, 0.0145], ["N", 0.3286, 0.9945, 0.0129], ["N", 0.1673, 0.165, 0.0139], ["N", 0.3334, 0.4965, 0.0136], ["N", 0.5013, 0.8321, 0.0134], ["N", 0.4982, 0.3294, 0.0141], ["N", 0.6667, 0.6645, 0.0155], ["N", 0.8319, 0.9989, 0.014], ["N", 0.6656, 0.1648, 0.0146], ["N", 0.8354, 0.4977, 0.0144], ["N", 0.0006, 0.8334, 0.0141], ["N", 0.0021, 0.3316, 0.0155], ["Ga", 0.1652, 0.6672, 0.0574], ["Ga", 0.3321, 0.9991, 0.0559], ["Ga", 0.1669, 0.1662, 0.0565], ["Ga", 0.3334, 0.4977, 0.0572], ["Ga", 0.5021, 0.8352, 0.0572], ["Ga", 0.4998, 0.3325, 0.0565], ["Ga", 0.6668, 0.6664, 0.0573], ["Ga", 0.8337, 0.0002, 0.0566], ["Ga", 0.6668, 0.1669, 0.0568], ["Ga", 0.8331, 0.4993, 0.0568], ["Ga", 0.0005, 0.8338, 0.0565], ["Ga", 0.0003, 0.3329, 0.0573], ["N", 0.0, 0.5, 0.0708], ["N", 0.1667, 0.8333, 0.0708], ["N", 0.0, 0.0, 0.0708], ["N", 0.1667, 0.3333, 0.0708], ["N", 0.3333, 0.6667, 0.0708], ["N", 0.3333, 0.1667, 0.0708], ["N", 0.5, 0.5, 0.0708], ["N", 0.6667, 0.8333, 0.0708], ["N", 0.5, 0.0, 0.0708], ["N", 0.6667, 0.3333, 0.0708], ["N", 0.8333, 0.6667, 0.0708], ["N", 0.8333, 0.1667, 0.0708], ["Ga", 0.0, 0.5, 0.1136], ["Ga", 0.1667, 0.8333, 0.1136], ["Ga", 0.0, 0.0, 0.1136], ["Ga", 0.1667, 0.3333, 0.1136], ["Ga", 0.3333, 0.6667, 0.1136], ["Ga", 0.3333, 0.1667, 0.1136], ["Ga", 0.5, 0.5, 0.1136], ["Ga", 0.6667, 0.8333, 0.1136], ["Ga", 0.5, 0.0, 0.1136], ["Ga", 0.6667, 0.3333, 0.1136], ["Ga", 0.8333, 0.6667, 0.1136], ["Ga", 0.8333, 0.1667, 0.1136], ["N", 0.1667, 0.6667, 0.1276], ["N", 0.3333, 1.0, 0.1276], ["N", 0.1667, 0.1667, 0.1276], ["N", 0.3333, 0.5, 0.1276], ["N", 0.5, 0.8333, 0.1276], ["N", 0.5, 0.3333, 0.1276], ["N", 0.6667, 0.6667, 0.1276], ["N", 0.8333, 1.0, 0.1276], ["N", 0.6667, 0.1667, 0.1276], ["N", 0.8333, 0.5, 0.1276], ["N", 0.0, 0.8333, 0.1276], ["N", 1.0, 0.3333, 0.1276], ["Ga", 0.1667, 0.6667, 0.1704], ["Ga", 0.3333, 1.0, 0.1704], ["Ga", 0.1667, 0.1667, 0.1704], ["Ga", 0.3333, 0.5, 0.1704], ["Ga", 0.5, 0.8333, 0.1704], ["Ga", 0.5, 0.3333, 0.1704], ["Ga", 0.6667, 0.6667, 0.1704], ["Ga", 0.8333, 1.0, 0.1704], ["Ga", 0.6667, 0.1667, 0.1704], ["Ga", 0.8333, 0.5, 0.1704], ["Ga", 0.0, 0.8333, 0.1704], ["Ga", 1.0, 0.3333, 0.1704], ["N", 0.0, 0.5, 0.1843], ["N", 0.1667, 0.8333, 0.1843], ["N", 0.0, 0.0, 0.1843], ["N", 0.1667, 0.3333, 0.1843], ["N", 0.3333, 0.6667, 0.1843], ["N", 0.3333, 0.1667, 0.1843], ["N", 0.5, 0.5, 0.1843], ["N", 0.6667, 0.8333, 0.1843], ["N", 0.5, 0.0, 0.1843], ["N", 0.6667, 0.3333, 0.1843], ["N", 0.8333, 0.6667, 0.1843], ["N", 0.8333, 0.1667, 0.1843], ["Ga", 0.0, 0.5, 0.2271], ["Ga", 0.1667, 0.8333, 0.2271], ["Ga", 0.0, 0.0, 0.2271], ["Ga", 0.1667, 0.3333, 0.2271], ["Ga", 0.3333, 0.6667, 0.2271], ["Ga", 0.3333, 0.1667, 0.2271], ["Ga", 0.5, 0.5, 0.2271], ["Ga", 0.6667, 0.8333, 0.2271], ["Ga", 0.5, 0.0, 0.2271], ["Ga", 0.6667, 0.3333, 0.2271], ["Ga", 0.8333, 0.6667, 0.2271], ["Ga", 0.8333, 0.1667, 0.2271], ["N", 0.1667, 0.6667, 0.2411], ["N", 0.3333, 1.0, 0.2411], ["N", 0.1667, 0.1667, 0.2411], ["N", 0.3333, 0.5, 0.2411], ["N", 0.5, 0.8333, 0.2411], ["N", 0.5, 0.3333, 0.2411], ["N", 0.6667, 0.6667, 0.2411], ["N", 0.8333, 1.0, 0.2411], ["N", 0.6667, 0.1667, 0.2411], ["N", 0.8333, 0.5, 0.2411], ["N", 0.0, 0.8333, 0.2411], ["N", 1.0, 0.3333, 0.2411], ["H", 0.3333, 1.0, 0.2634], ["H", 0.1667, 0.1667, 0.2634], ["H", 0.3333, 0.5, 0.2634], ["H", 0.5, 0.8333, 0.2634], ["H", 0.6667, 0.6667, 0.2634], ["H", 0.6667, 0.1667, 0.2634], ["H", 0.8333, 0.5, 0.2634], ["H", 0.0, 0.8333, 0.2634], ["H", 1.0, 0.3333, 0.2634], ["O", 0.8086, 0.1649, 0.6522], ["Ti", 0.3426, 0.2052, 0.7268], ["O", 0.0477, 0.0908, 0.7861], ["O", 0.1504, 0.2994, 0.6546], ["O", 0.4173, 0.2103, 0.764], ["O", 0.1557, 0.3191, 0.9597], ["O", 0.3164, 0.1162, 0.6528], ["Hf", 0.8723, 0.5089, 0.8763], ["O", 0.1864, 0.7834, 0.7569], ["Hf", 0.8294, 0.333, 0.6775], ["O", 0.2781, 0.5743, 0.7985], ["O", 0.1759, 0.4539, 0.9107], ["Hf", 0.3364, 0.4667, 0.8861], ["O", 0.8272, 0.9968, 0.6986], ["O", 0.4951, 0.0086, 0.9602], ["O", 0.8851, 0.6542, 0.7547], ["O", 0.8493, 0.1833, 0.9612], ["Hf", 0.6645, 0.654, 0.9344], ["O", 0.4153, 0.7308, 0.7551], ["Ti", 0.1276, 0.5198, 0.8248], ["O", 0.3519, 0.0429, 0.7151], ["O", 0.5576, 0.7968, 0.8628], ["O", 0.8268, 0.1528, 0.7805], ["Hf", 0.8408, 0.3174, 0.8031], ["O", 0.1957, 0.9397, 0.8029], ["Hf", 0.4464, 0.6864, 0.8287], ["O", 0.9097, 0.4229, 0.9114], ["O", 0.1275, 0.6976, 0.826], ["O", 0.6744, 0.8493, 0.6524], ["O", 0.6944, 0.0212, 0.9096], ["O", 0.9615, 0.1757, 0.7349], ["Hf", 0.0466, 0.7343, 0.7875], ["O", 0.5065, 0.488, 0.6514], ["O", 0.9154, 0.8072, 0.7993], ["O", 0.837, 0.6615, 0.8541], ["O", 0.6664, 0.3852, 0.8592], ["O", 0.0171, 0.3606, 0.6926], ["O", 0.0536, 0.6134, 0.7052], ["O", 0.6236, 0.2201, 0.8111], ["O", 0.3292, 0.1621, 0.9573], ["Ti", 0.2751, 0.5255, 0.7568], ["Ti", 0.9878, 0.6775, 0.6758], ["Hf", 0.8176, 0.0147, 0.9387], ["O", 0.4503, 0.5021, 0.8474], ["O", 0.9701, 0.5112, 0.6525], ["O", 0.481, 0.3441, 0.7082], ["Ti", 0.2439, 0.1066, 0.8724], ["O", 0.9336, 0.4324, 0.8431], ["Hf", 0.0363, 0.1793, 0.6869], ["O", 0.349, 0.5599, 0.7146], ["O", 0.5039, 0.5887, 0.9063], ["O", 0.7939, 0.4659, 0.7035], ["O", 0.8045, 0.8569, 0.9073], ["O", 0.1199, 0.7792, 0.9591], ["Hf", 0.6447, 0.5431, 0.8366], ["Hf", 0.9429, 0.8197, 0.8848], ["O", 0.9791, 0.004, 0.6553], ["O", 0.5395, 0.5806, 0.7547], ["Ti", 0.5431, 0.7018, 0.7287], ["Hf", 0.3126, 0.9642, 0.6742], ["O", 0.7913, 0.6048, 0.9093], ["Hf", 0.7277, 0.9626, 0.872], ["O", 0.6874, 0.827, 0.9602], ["O", 0.9679, 0.5189, 0.7878], ["O", 0.5673, 0.8902, 0.7136], ["O", 0.4028, 0.8483, 0.824], ["O", 0.6537, 0.3205, 0.9603], ["O", 0.4874, 0.9875, 0.6537], ["Hf", 0.728, 0.6857, 0.7753], ["O", 0.1793, 0.1668, 0.7098], ["Ti", 0.2705, 0.8897, 0.8327], ["O", 0.6577, 0.6697, 0.7003], ["Ti", 0.5726, 0.2056, 0.7725], ["O", 0.2886, 0.6227, 0.652], ["O", 0.033, 0.6956, 0.8958], ["O", 0.7542, 0.3331, 0.7601], ["O", 1.0, 0.0149, 0.9597], ["O", 0.5273, 0.518, 0.9612], ["O", 0.6701, 0.3444, 0.6545], ["Hf", 0.7502, 0.0452, 0.741], ["O", 0.304, 0.7917, 0.6984], ["O", 0.1193, 0.9113, 0.8558], ["O", 0.0409, 0.3384, 0.8068], ["O", 0.2358, 0.346, 0.7614], ["O", 0.253, 0.5562, 0.8544], ["Hf", 0.507, 0.1663, 0.9401], ["O", 0.3837, 0.0737, 0.8524], ["Hf", 0.372, 0.8727, 0.7382], ["Ti", 0.0218, 0.356, 0.9316], ["O", 0.9746, 0.8059, 0.6974], ["O", 0.8934, 0.9462, 0.8536], ["O", 0.1042, 0.4847, 0.7464], ["O", 0.6262, 0.7018, 0.8124], ["O", 0.7023, 0.1193, 0.8543], ["Hf", 0.8275, 0.8336, 0.6786], ["O", 0.6815, 0.5058, 0.798], ["O", 0.7214, 0.1624, 0.7051], ["O", 0.1148, 0.0068, 0.9041], ["O", 0.1827, 0.1677, 0.8448], ["O", 0.2993, 0.27, 0.8983], ["Hf", 0.6524, 0.9945, 0.6759], ["O", 0.9928, 0.1789, 0.9163], ["O", 0.8278, 0.6539, 0.9618], ["O", 0.7174, 0.8475, 0.7518], ["O", 0.5527, 0.042, 0.7575], ["O", 0.54, 0.1722, 0.8974], ["Hf", 0.1588, 0.1632, 0.935], ["Ti", 0.0456, 0.2351, 0.7712], ["Hf", 0.2037, 0.565, 0.6893], ["O", 0.8181, 0.6589, 0.6543], ["Hf", 0.9237, 0.5071, 0.7407], ["O", 0.1408, 0.8086, 0.6527], ["Ti", 0.583, 0.185, 0.8587], ["Hf", 0.0398, 0.9888, 0.8216], ["O", 0.0159, 0.4888, 0.9612], ["Hf", 0.9668, 0.6223, 0.9383], ["Hf", 0.6217, 0.4777, 0.6809]]}, "structure_after_r2scan": {"lattice_angstrom": [[9.567, 5.524, 0.0], [-9.567, 5.524, 0.0], [0.0, 0.0, 45.737]], "sites_fractional": [["Ga", 0.9984, 0.503, 0.6125], ["Ga", 0.1606, 0.829, 0.6114], ["Ga", 0.0014, 0.0061, 0.6146], ["Ga", 0.1676, 0.3329, 0.6153], ["Ga", 0.3289, 0.6617, 0.613], ["Ga", 0.3306, 0.1644, 0.6145], ["Ga", 0.4956, 0.4976, 0.6124], ["Ga", 0.6659, 0.8344, 0.612], ["Ga", 0.4976, 0.9989, 0.6114], ["Ga", 0.6629, 0.3344, 0.6138], ["Ga", 0.8284, 0.6648, 0.6123], ["Ga", 0.8331, 0.1689, 0.6115], ["N", 0.1645, 0.666, 0.5983], ["N", 0.3296, 0.9957, 0.599], ["N", 0.1669, 0.1667, 0.5996], ["N", 0.3302, 0.497, 0.5989], ["N", 0.497, 0.831, 0.5994], ["N", 0.4963, 0.3293, 0.5993], ["N", 0.6643, 0.6674, 0.599], ["N", 0.8338, 0.0025, 0.5989], ["N", 0.6637, 0.1676, 0.5992], ["N", 0.8297, 0.5, 0.5987], ["N", 0.9958, 0.8348, 0.5999], ["N", 0.001, 0.3362, 0.5999], ["Ga", 0.1666, 0.6664, 0.5562], ["Ga", 0.3328, 0.9999, 0.5565], ["Ga", 0.167, 0.167, 0.5572], ["Ga", 0.3324, 0.4989, 0.5568], ["Ga", 0.4993, 0.8325, 0.5566], ["Ga", 0.4993, 0.3323, 0.557], ["Ga", 0.6663, 0.6666, 0.5565], ["Ga", 0.8342, 0.0005, 0.5565], ["Ga", 0.6664, 0.1674, 0.5565], ["Ga", 0.8327, 0.4998, 0.5565], ["Ga", 0.9992, 0.8341, 0.5569], ["Ga", 0.0013, 0.3342, 0.557], ["N", 0.0, 0.5, 0.5427], ["N", 0.1667, 0.8333, 0.5427], ["N", 0.0, 0.0, 0.5427], ["N", 0.1667, 0.3333, 0.5427], ["N", 0.3333, 0.6667, 0.5427], ["N", 0.3333, 0.1667, 0.5427], ["N", 0.5, 0.5, 0.5427], ["N", 0.6667, 0.8333, 0.5427], ["N", 0.5, 0.0, 0.5427], ["N", 0.6667, 0.3333, 0.5427], ["N", 0.8333, 0.6667, 0.5427], ["N", 0.8333, 0.1667, 0.5427], ["Ga", 0.0, 0.5, 0.4999], ["Ga", 0.1667, 0.8333, 0.4999], ["Ga", 0.0, 0.0, 0.4999], ["Ga", 0.1667, 0.3333, 0.4999], ["Ga", 0.3333, 0.6667, 0.4999], ["Ga", 0.3333, 0.1667, 0.4999], ["Ga", 0.5, 0.5, 0.4999], ["Ga", 0.6667, 0.8333, 0.4999], ["Ga", 0.5, 0.0, 0.4999], ["Ga", 0.6667, 0.3333, 0.4999], ["Ga", 0.8333, 0.6667, 0.4999], ["Ga", 0.8333, 0.1667, 0.4999], ["N", 0.1667, 0.6667, 0.4859], ["N", 0.3333, 1.0, 0.4859], ["N", 0.1667, 0.1667, 0.4859], ["N", 0.3333, 0.5, 0.4859], ["N", 0.5, 0.8333, 0.4859], ["N", 0.5, 0.3333, 0.4859], ["N", 0.6667, 0.6667, 0.4859], ["N", 0.8333, 1.0, 0.4859], ["N", 0.6667, 0.1667, 0.4859], ["N", 0.8333, 0.5, 0.4859], ["N", 0.0, 0.8333, 0.4859], ["N", 1.0, 0.3333, 0.4859], ["Ga", 0.1667, 0.6667, 0.4431], ["Ga", 0.3333, 1.0, 0.4431], ["Ga", 0.1667, 0.1667, 0.4431], ["Ga", 0.3333, 0.5, 0.4431], ["Ga", 0.5, 0.8333, 0.4431], ["Ga", 0.5, 0.3333, 0.4431], ["Ga", 0.6667, 0.6667, 0.4431], ["Ga", 0.8333, 1.0, 0.4431], ["Ga", 0.6667, 0.1667, 0.4431], ["Ga", 0.8333, 0.5, 0.4431], ["Ga", 0.0, 0.8333, 0.4431], ["Ga", 1.0, 0.3333, 0.4431], ["N", 0.0, 0.5, 0.4291], ["N", 0.1667, 0.8333, 0.4291], ["N", 0.0, 0.0, 0.4291], ["N", 0.1667, 0.3333, 0.4291], ["N", 0.3333, 0.6667, 0.4291], ["N", 0.3333, 0.1667, 0.4291], ["N", 0.5, 0.5, 0.4291], ["N", 0.6667, 0.8333, 0.4291], ["N", 0.5, 0.0, 0.4291], ["N", 0.6667, 0.3333, 0.4291], ["N", 0.8333, 0.6667, 0.4291], ["N", 0.8333, 0.1667, 0.4291], ["Ga", 0.0, 0.5, 0.3863], ["Ga", 0.1667, 0.8333, 0.3863], ["Ga", 0.0, 0.0, 0.3863], ["Ga", 0.1667, 0.3333, 0.3863], ["Ga", 0.3333, 0.6667, 0.3863], ["Ga", 0.3333, 0.1667, 0.3863], ["Ga", 0.5, 0.5, 0.3863], ["Ga", 0.6667, 0.8333, 0.3863], ["Ga", 0.5, 0.0, 0.3863], ["Ga", 0.6667, 0.3333, 0.3863], ["Ga", 0.8333, 0.6667, 0.3863], ["Ga", 0.8333, 0.1667, 0.3863], ["N", 0.1667, 0.6667, 0.3723], ["N", 0.3333, 1.0, 0.3723], ["N", 0.1667, 0.1667, 0.3723], ["N", 0.3333, 0.5, 0.3723], ["N", 0.5, 0.8333, 0.3723], ["N", 0.5, 0.3333, 0.3723], ["N", 0.6667, 0.6667, 0.3723], ["N", 0.8333, 1.0, 0.3723], ["N", 0.6667, 0.1667, 0.3723], ["N", 0.8333, 0.5, 0.3723], ["N", 0.0, 0.8333, 0.3723], ["N", 1.0, 0.3333, 0.3723], ["H", 0.3333, 1.0, 0.35], ["H", 0.1667, 0.1667, 0.35], ["H", 0.3333, 0.5, 0.35], ["H", 0.5, 0.8333, 0.35], ["H", 0.6667, 0.6667, 0.35], ["H", 0.6667, 0.1667, 0.35], ["H", 0.8333, 0.5, 0.35], ["H", 0.0, 0.8333, 0.35], ["H", 1.0, 0.3333, 0.35], ["Ga", 0.0039, 0.4968, 0.0016], ["Ga", 0.1634, 0.83, 0.9975], ["Ga", 0.0039, 0.003, 0.9999], ["Ga", 0.1669, 0.3341, 0.0003], ["Ga", 0.3354, 0.667, 0.0066], ["Ga", 0.3366, 0.1682, 0.9995], ["Ga", 0.5056, 0.5013, 0.9994], ["Ga", 0.6717, 0.832, 0.9999], ["Ga", 0.5022, 0.0033, 0.999], ["Ga", 0.6714, 0.3358, 0.0007], ["Ga", 0.8354, 0.6694, 0.0025], ["Ga", 0.8354, 0.1697, 0.0005], ["N", 0.1692, 0.6676, 0.0147], ["N", 0.3311, 0.9973, 0.0127], ["N", 0.1717, 0.1694, 0.0139], ["N", 0.3363, 0.5001, 0.014], ["N", 0.5039, 0.8358, 0.0129], ["N", 0.5019, 0.3334, 0.0141], ["N", 0.6681, 0.6675, 0.0155], ["N", 0.8358, 0.0011, 0.0141], ["N", 0.668, 0.1668, 0.0146], ["N", 0.8384, 0.5014, 0.0147], ["N", 0.0036, 0.8376, 0.0143], ["N", 0.0028, 0.3324, 0.0154], ["Ga", 0.1655, 0.6673, 0.0574], ["Ga", 0.3324, 0.9995, 0.0557], ["Ga", 0.1674, 0.1666, 0.0565], ["Ga", 0.3338, 0.4983, 0.0572], ["Ga", 0.5025, 0.8358, 0.0569], ["Ga", 0.5001, 0.3331, 0.0565], ["Ga", 0.6667, 0.6668, 0.0572], ["Ga", 0.8342, 0.0004, 0.0565], ["Ga", 0.6671, 0.1669, 0.0567], ["Ga", 0.8334, 0.4997, 0.057], ["Ga", 0.0009, 0.8346, 0.0566], ["Ga", 0.0001, 0.3328, 0.0573], ["N", 0.0, 0.5, 0.0708], ["N", 0.1667, 0.8333, 0.0708], ["N", 0.0, 0.0, 0.0708], ["N", 0.1667, 0.3333, 0.0708], ["N", 0.3333, 0.6667, 0.0708], ["N", 0.3333, 0.1667, 0.0708], ["N", 0.5, 0.5, 0.0708], ["N", 0.6667, 0.8333, 0.0708], ["N", 0.5, 0.0, 0.0708], ["N", 0.6667, 0.3333, 0.0708], ["N", 0.8333, 0.6667, 0.0708], ["N", 0.8333, 0.1667, 0.0708], ["Ga", 0.0, 0.5, 0.1136], ["Ga", 0.1667, 0.8333, 0.1136], ["Ga", 0.0, 0.0, 0.1136], ["Ga", 0.1667, 0.3333, 0.1136], ["Ga", 0.3333, 0.6667, 0.1136], ["Ga", 0.3333, 0.1667, 0.1136], ["Ga", 0.5, 0.5, 0.1136], ["Ga", 0.6667, 0.8333, 0.1136], ["Ga", 0.5, 0.0, 0.1136], ["Ga", 0.6667, 0.3333, 0.1136], ["Ga", 0.8333, 0.6667, 0.1136], ["Ga", 0.8333, 0.1667, 0.1136], ["N", 0.1667, 0.6667, 0.1276], ["N", 0.3333, 1.0, 0.1276], ["N", 0.1667, 0.1667, 0.1276], ["N", 0.3333, 0.5, 0.1276], ["N", 0.5, 0.8333, 0.1276], ["N", 0.5, 0.3333, 0.1276], ["N", 0.6667, 0.6667, 0.1276], ["N", 0.8333, 1.0, 0.1276], ["N", 0.6667, 0.1667, 0.1276], ["N", 0.8333, 0.5, 0.1276], ["N", 0.0, 0.8333, 0.1276], ["N", 1.0, 0.3333, 0.1276], ["Ga", 0.1667, 0.6667, 0.1704], ["Ga", 0.3333, 1.0, 0.1704], ["Ga", 0.1667, 0.1667, 0.1704], ["Ga", 0.3333, 0.5, 0.1704], ["Ga", 0.5, 0.8333, 0.1704], ["Ga", 0.5, 0.3333, 0.1704], ["Ga", 0.6667, 0.6667, 0.1704], ["Ga", 0.8333, 1.0, 0.1704], ["Ga", 0.6667, 0.1667, 0.1704], ["Ga", 0.8333, 0.5, 0.1704], ["Ga", 0.0, 0.8333, 0.1704], ["Ga", 1.0, 0.3333, 0.1704], ["N", 0.0, 0.5, 0.1843], ["N", 0.1667, 0.8333, 0.1843], ["N", 0.0, 0.0, 0.1843], ["N", 0.1667, 0.3333, 0.1843], ["N", 0.3333, 0.6667, 0.1843], ["N", 0.3333, 0.1667, 0.1843], ["N", 0.5, 0.5, 0.1843], ["N", 0.6667, 0.8333, 0.1843], ["N", 0.5, 0.0, 0.1843], ["N", 0.6667, 0.3333, 0.1843], ["N", 0.8333, 0.6667, 0.1843], ["N", 0.8333, 0.1667, 0.1843], ["Ga", 0.0, 0.5, 0.2271], ["Ga", 0.1667, 0.8333, 0.2271], ["Ga", 0.0, 0.0, 0.2271], ["Ga", 0.1667, 0.3333, 0.2271], ["Ga", 0.3333, 0.6667, 0.2271], ["Ga", 0.3333, 0.1667, 0.2271], ["Ga", 0.5, 0.5, 0.2271], ["Ga", 0.6667, 0.8333, 0.2271], ["Ga", 0.5, 0.0, 0.2271], ["Ga", 0.6667, 0.3333, 0.2271], ["Ga", 0.8333, 0.6667, 0.2271], ["Ga", 0.8333, 0.1667, 0.2271], ["N", 0.1667, 0.6667, 0.2411], ["N", 0.3333, 1.0, 0.2411], ["N", 0.1667, 0.1667, 0.2411], ["N", 0.3333, 0.5, 0.2411], ["N", 0.5, 0.8333, 0.2411], ["N", 0.5, 0.3333, 0.2411], ["N", 0.6667, 0.6667, 0.2411], ["N", 0.8333, 1.0, 0.2411], ["N", 0.6667, 0.1667, 0.2411], ["N", 0.8333, 0.5, 0.2411], ["N", 0.0, 0.8333, 0.2411], ["N", 1.0, 0.3333, 0.2411], ["H", 0.3333, 1.0, 0.2634], ["H", 0.1667, 0.1667, 0.2634], ["H", 0.3333, 0.5, 0.2634], ["H", 0.5, 0.8333, 0.2634], ["H", 0.6667, 0.6667, 0.2634], ["H", 0.6667, 0.1667, 0.2634], ["H", 0.8333, 0.5, 0.2634], ["H", 0.0, 0.8333, 0.2634], ["H", 1.0, 0.3333, 0.2634], ["O", 0.8161, 0.1763, 0.652], ["Ti", 0.3583, 0.2106, 0.7241], ["O", 0.0489, 0.1219, 0.788], ["O", 0.1582, 0.3077, 0.6543], ["O", 0.4221, 0.2219, 0.762], ["O", 0.1663, 0.3342, 0.9603], ["O", 0.3244, 0.1194, 0.6529], ["Hf", 0.8623, 0.5225, 0.8791], ["O", 0.2056, 0.7961, 0.7574], ["Hf", 0.8397, 0.3436, 0.6778], ["O", 0.2784, 0.603, 0.7991], ["O", 0.1916, 0.4719, 0.9115], ["Hf", 0.3492, 0.4921, 0.8854], ["O", 0.839, 0.01, 0.6984], ["O", 0.5004, 0.0213, 0.9594], ["O", 0.9034, 0.6848, 0.7543], ["O", 0.8491, 0.1752, 0.961], ["Hf", 0.6705, 0.6521, 0.934], ["O", 0.433, 0.7447, 0.7563], ["Ti", 0.1314, 0.5467, 0.8267], ["O", 0.3631, 0.0471, 0.7139], ["O", 0.5741, 0.8329, 0.8591], ["O", 0.8365, 0.1883, 0.7791], ["Hf", 0.8468, 0.3491, 0.8045], ["O", 0.2112, 0.9715, 0.8013], ["Hf", 0.4539, 0.7104, 0.8274], ["O", 0.9292, 0.4368, 0.9099], ["O", 0.1414, 0.7303, 0.826], ["O", 0.6847, 0.8614, 0.6522], ["O", 0.7241, 0.0275, 0.9058], ["O", 0.9728, 0.1883, 0.7352], ["Hf", 0.0636, 0.7622, 0.7871], ["O", 0.5102, 0.4926, 0.6512], ["O", 0.9326, 0.8343, 0.8006], ["O", 0.8348, 0.6831, 0.8587], ["O", 0.6639, 0.4041, 0.8579], ["O", 0.0279, 0.3714, 0.6924], ["O", 0.069, 0.6267, 0.7059], ["O", 0.6257, 0.2412, 0.8097], ["O", 0.3426, 0.177, 0.9574], ["Ti", 0.2727, 0.5453, 0.7583], ["Ti", 0.9903, 0.6796, 0.677], ["Hf", 0.8337, 0.0149, 0.9379], ["O", 0.4557, 0.5266, 0.846], ["O", 0.9821, 0.5202, 0.6525], ["O", 0.5025, 0.3508, 0.7071], ["Ti", 0.2641, 0.1395, 0.8722], ["O", 0.9377, 0.4668, 0.8434], ["Hf", 0.0475, 0.191, 0.6872], ["O", 0.3502, 0.5703, 0.7167], ["O", 0.5194, 0.6135, 0.9046], ["O", 0.815, 0.4932, 0.7015], ["O", 0.8341, 0.8483, 0.9126], ["O", 0.1205, 0.7765, 0.9598], ["Hf", 0.6534, 0.572, 0.837], ["Hf", 0.9709, 0.8553, 0.8839], ["O", 0.9884, 0.0123, 0.655], ["O", 0.569, 0.5948, 0.7532], ["Ti", 0.5544, 0.7118, 0.7298], ["Hf", 0.3195, 0.9645, 0.6735], ["O", 0.7581, 0.5493, 0.9136], ["Hf", 0.7456, 0.0014, 0.8657], ["O", 0.6944, 0.8344, 0.96], ["O", 0.977, 0.5471, 0.7882], ["O", 0.5799, 0.9051, 0.7139], ["O", 0.417, 0.8787, 0.8216], ["O", 0.6658, 0.3288, 0.9609], ["O", 0.4962, 0.9915, 0.6533], ["Hf", 0.7484, 0.7124, 0.7761], ["O", 0.1951, 0.1861, 0.7101], ["Ti", 0.2878, 0.9216, 0.831], ["O", 0.6639, 0.6826, 0.699], ["Ti", 0.5813, 0.2237, 0.7711], ["O", 0.301, 0.6326, 0.6517], ["O", 0.0194, 0.7098, 0.8986], ["O", 0.7584, 0.3616, 0.7595], ["O", 0.0188, 0.0314, 0.9596], ["O", 0.5256, 0.5229, 0.9608], ["O", 0.6813, 0.3552, 0.6543], ["Hf", 0.7623, 0.0637, 0.7412], ["O", 0.3185, 0.7999, 0.6984], ["O", 0.1416, 0.9421, 0.8551], ["O", 0.042, 0.3644, 0.809], ["O", 0.2449, 0.3769, 0.7662], ["O", 0.2656, 0.5877, 0.855], ["Hf", 0.5196, 0.1815, 0.9395], ["O", 0.3992, 0.1055, 0.8512], ["Hf", 0.3898, 0.8863, 0.7379], ["Ti", 0.034, 0.3682, 0.9308], ["O", 0.9836, 0.8152, 0.6972], ["O", 0.9112, 0.975, 0.8538], ["O", 0.0922, 0.4795, 0.7489], ["O", 0.6341, 0.7238, 0.8113], ["O", 0.7298, 0.1635, 0.8504], ["Hf", 0.8373, 0.8449, 0.6787], ["O", 0.7092, 0.5385, 0.8], ["O", 0.7329, 0.1765, 0.7053], ["O", 0.1392, 0.0363, 0.9037], ["O", 0.1969, 0.1979, 0.8453], ["O", 0.3197, 0.2978, 0.8986], ["Hf", 0.6629, 0.0049, 0.6761], ["O", 0.0097, 0.1944, 0.9162], ["O", 0.8322, 0.6627, 0.9628], ["O", 0.7293, 0.8662, 0.7523], ["O", 0.5653, 0.0594, 0.7569], ["O", 0.5621, 0.1884, 0.8967], ["Hf", 0.1776, 0.1864, 0.9354], ["Ti", 0.0482, 0.2659, 0.7714], ["Hf", 0.2143, 0.5758, 0.6887], ["O", 0.8244, 0.6689, 0.654], ["Hf", 0.9328, 0.5293, 0.7415], ["O", 0.1459, 0.8105, 0.6529], ["Ti", 0.5942, 0.2116, 0.8576], ["Hf", 0.0593, 0.0201, 0.821], ["O", 0.014, 0.4878, 0.9616], ["Hf", 0.9625, 0.6202, 0.9399], ["Hf", 0.6333, 0.4925, 0.6798]]}, "definitions": "The barrier for holes is the channel's valence edge less the insulator's, and that for electrons is the insulator's conduction edge less the channel's. By our own rule, the glass's valence edge passes over one filled level for every 20 anions, which in oxides usually puts it 0.2 to 0.7 eV under the highest, and with nitrogen can put it further. Its conduction edge passes over up to as many empty levels that are spread over fewer than ten atoms.", "run_times": ["r²SCAN and HSE06 on the channel's crystal (4 atoms): 11 s on 16 vCPUs (Intel Xeon).", "melt, quench and vibrations of the glass with PET-MAD, 6 runs (99 atoms): 1,071 to 1,687 s each on 4 vCPUs (AMD EPYC, Intel Xeon).", "r²SCAN relaxation of the glass in the DFT code, 6 runs (99 atoms): 210 to 593 s each on 16 vCPUs (AMD EPYC).", "levels of the glass in the DFT code, once with HSE06 and twice with dielectric-dependent PBE0, 6 runs (99 atoms): 359 to 707 s each on 16 vCPUs (AMD EPYC, Intel Xeon).", "melt and quench of the insulator on the channel with PET-MAD, 10 runs (285 atoms): 760 to 2,083 s each on 16 vCPUs (AMD EPYC, Intel Xeon).", "r²SCAN relaxation of the stack in the DFT code, 10 runs (375 atoms): 418 to 1,786 s each on 16 vCPUs (AMD EPYC, Intel Xeon)."]}